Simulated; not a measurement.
{"subject": "Diffusion of one Mo adatom on one layer of pseudomorphic Cu on W(110)", "series": ["Adatoms on one layer of pseudomorphic Cu on W(110), in which the adatom changes", "Mo adatoms on W(110), with a pseudomorphic cap beneath them, in which the cap changes"], "substrate": "The cell has Cu₁₆W₄₈ and one adatom, in 10.95 × 10.95 Å at 109°, and is 22.2 Å high. It was cut from the bcc crystal (a = 3.162 Å in r²SCAN+rVV10), with close-packed rows along x, and its lowest 32 atoms are held. The added element's arrangement is a chosen model, begun on the sites that continue the metal's own stacking, and wasn't compared with others, such as mixed, clustered or misfitted ones. The clean slab was relaxed in each semilocal method, also from one random shake, which found nothing lower by over 0.02 eV. No other reconstruction was tried, whatever the real face does.", "method": {"r²SCAN+rVV10": "Plane-wave PAW in the DFT code, with a cutoff of 450 eV (the middle of a smooth one), 3 × 3 k-points centred on Γ, Gaussian smearing of 0.15 eV extrapolated to zero, and a dipole correction. Sites and saddles were run without spin, unless a test of each found a lower magnetic state. Each site and saddle is converged to 0.03 eV/Å on DFT's own forces, and each saddle's DFT curvature along its path is negative or nearly zero, unless a doubt says otherwise. Forces had an SCF tolerance of 1e-6 eV an atom, which is looser than the default. Each energy had the default, and the program's search for lower electronic states.", "PBEsol": "Converged in the same way at its own lattice constant (-0.2%), with a cutoff of 420 eV. Its points began at r²SCAN+rVV10's, and it had no search of its own for other sites or paths.", "RPBE": "Converged in the same way at its own lattice constant (+1.1%), with a cutoff of 420 eV. Its points began at r²SCAN+rVV10's, and it had no search of its own for other sites or paths.", "search": "The learned potential PET-MAD-S v1.6.0, corrected to this case's 8 r²SCAN+rVV10 points, proposed the structures. From 6 unlike places it found 0 sites and traced 0 paths between sites. Exchange with the surface's atoms isn't covered. Every energy here is DFT's, but which sites a saddle joins, and the stability of each point in other directions, rest on that corrected potential.", "left_out": "The energies have no zero-point or thermal part, and no spin–orbit coupling. The cell is neutral, and the surface has no defects but those named."}, "known_errors": ["No measurement on a strained, capped, alloyed or partly covered metal was compared. Against 87 measured barriers on flat faces, mostly of metals, r²SCAN+rVV10's median error is 26% (0.08 eV), more often too high than too low, which misses our mark of 20%. Between cases that share an adatom or a substrate and differ by over 0.1 eV, it has the right order in 169 of 186 pairs, with a mean error of 47% of the mean difference. The measurements have errors too, and those of different laboratories sometimes differ severalfold. On the 67 that all three have, the median errors are 25% in r²SCAN+rVV10, 26% in PBEsol and 19% in RPBE.", "Against 26 measured adsorption energies of metal atoms, nearly all on metals, r²SCAN+rVV10's median error is 26% (0.53 eV; always guessing the measured median gives 15%), and it binds too strongly in 21. That misses our mark of 10%.", "A harder search from other starts, begun on another potential, was made for 24 random cases of this sort. It changed none of 31 barriers by over 0.03 eV, and 2 more had a value in only one of the searches. Rearranged structures are only met by chance, and it met one over 0.1 eV below the usual search's lowest in 1 of those cases. In one its lowest site was 1.6 eV (20%) higher.", "In 15 random cases on flat metals, two more layers with a finer k-mesh and more vacuum changed barriers by a mean of 0.01 eV (2% of their mean size) and at most 0.03 eV, and adsorption energies by a mean of 0.04 eV (1% or less of their mean size) and at most 0.14 eV. In 1 case the larger cell gave no barrier. In one more the two cells' lowest sites were unlike structures, 2.8 eV apart.", "In 11 random cases on flat metals, a wider cell changed barriers by a mean of 0.01 eV (3% of their mean size) and at most 0.07 eV, and adsorption energies by a mean of 0.04 eV (1% of their mean size) and at most 0.11 eV. In one more the two cells' lowest sites were unlike structures, 1.1 eV apart."], "meanings": "An adsorption energy is from the clean slab and the free atom, and is negative where the atom binds. A barrier for hopping is the highest saddle on the lowest route that was found from the adatom's lowest site to a copy of it, less that site's energy. A structure counts as rearranged, and not as a site, if an atom of the slab has left its place, or if the adatom lies over 2 Å below where it would touch the slab from above (by covalent radii).", "energies_eV": {"adsorption energy in the rearranged structure": {"r²SCAN+rVV10": -5.453, "PBEsol": -6.555, "RPBE": -5.192}}, "not_found": ["r²SCAN+rVV10 has no barrier for hopping in the easiest direction, as the starts that were followed sank or reacted on the learned potential. That is no proof that DFT has no site on the surface."], "agreement_between_methods": ["They agree on the sign of each energy that more than one of them gives."], "sites_and_saddles_in_r²SCAN+rVV10": {"rearranged structure": {"nearest_neighbours_A": "2 W at 2.54, 1 Cu at 2.68, 1 W at 2.72", "height_over_the_clean_slab's_outermost_atom_A": 0.02, "most_displaced_atom_of_the_slab": "Cu, by 2.98 Å, with its neighbours 2 Cu at 2.35, 1 Cu at 2.51, 1 Mo at 2.68 Å", "adatom's_Bader_charge_e": 0.2, "adatom's_Hirshfeld_moment_muB": 0.0, "change_in_the_work_function_eV": -0.06, "atoms_around_the_adatom_A": "Mo 0.00 0.00 0.00; W -0.59 -1.47 -1.98; W 1.19 1.05 -1.98; Cu -1.79 1.27 1.53; W -1.54 1.09 -1.95; Cu -2.79 -0.26 0.05; Cu -0.68 2.71 0.05; Cu 1.14 -2.65 -0.02; Cu 2.88 -0.19 -0.02; Cu 1.99 2.44 0.00; Cu -1.63 -2.69 0.00; W 2.13 -1.50 -2.03; Cu -3.43 2.42 0.02"}}, "clean_surface": {"work_function_eV": {"r²SCAN+rVV10": 4.49, "PBEsol": 4.53, "RPBE": 4.23}, "top_layer's_d_band_centre_from_the_Fermi_level_eV": {"r²SCAN+rVV10": {"Cu": -2.51}}}, "free_atom": {"moment_muB": {"r²SCAN+rVV10": 6.0, "PBEsol": 6.0, "RPBE": 6.0}}, "run_times": ["r²SCAN+rVV10 relaxation of a bulk metal in the DFT code (1 atoms): 9 s on 8 vCPUs (AMD EPYC).", "r²SCAN+rVV10 relaxation of a clean slab (64 atoms): 392 s on 16 vCPUs (AMD EPYC).", "search for sites and paths on the learned potential PET-MAD-S v1.6.0 (65 atoms): 71 s on 8 vCPUs (AMD EPYC).", "r²SCAN+rVV10 single points that steer the search in the DFT code, 2 runs (65 atoms): 153 to 313 s each on 16 vCPUs (Intel Xeon).", "search for sites and paths on the learned potential PET-MAD-S v1.6.0, corrected to the DFT points so far, 2 runs (65 atoms): 62 to 109 s each on 8 vCPUs (AMD EPYC, Intel Xeon).", "r²SCAN+rVV10 points that settle a minimum, and its search for lower states, in the DFT code (65 atoms): 683 s on 16 vCPUs (Intel Xeon).", "r²SCAN+rVV10 single point of a clean slab, with the search for lower states, in the DFT code (64 atoms): 728 s on 16 vCPUs (Intel Xeon).", "r²SCAN+rVV10 states of a free atom in the DFT code (1 atoms): 25 s on 8 vCPUs (AMD EPYC).", "PBEsol relaxation of a bulk metal in the DFT code (1 atoms): 8 s on 8 vCPUs (AMD EPYC).", "PBEsol relaxation of a clean slab, 2 runs (64 atoms): 21 to 211 s each on 16 vCPUs (AMD EPYC).", "PBEsol single point of a clean slab, with the search for lower states, in the DFT code (64 atoms): 286 s on 16 vCPUs (Intel Xeon).", "PBEsol states of a free atom in the DFT code (1 atoms): 10 s on 8 vCPUs (AMD EPYC).", "PBEsol points that settle a minimum, and its search for lower states, in the DFT code (65 atoms): 244 s on 16 vCPUs (AMD EPYC).", "RPBE relaxation of a bulk metal in the DFT code (1 atoms): 7 s on 8 vCPUs (AMD EPYC).", "RPBE relaxation of a clean slab, 2 runs (64 atoms): 25 to 225 s each on 16 vCPUs (AMD EPYC).", "RPBE single point of a clean slab, with the search for lower states, in the DFT code (64 atoms): 258 s on 16 vCPUs (AMD EPYC).", "RPBE states of a free atom in the DFT code (1 atoms): 9 s on 8 vCPUs (AMD EPYC).", "RPBE points that settle a minimum, and its search for lower states, in the DFT code (65 atoms): 251 s on 16 vCPUs (AMD EPYC)."]}